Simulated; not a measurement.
{"series": "Capture at the (+2/+1) level of N_O in Hf₀.₅Zr₀.₅O₂ in hafnia's polar orthorhombic form, with Hf and Zr in alternate (001) planes, alone and with a neighbouring defect", "what_changes": "the neighbour", "about": "These values are gathered from the members' own records, and the series may have further members that aren't given here. A pair of members is compared in the methods that have both. The methods disagree on it if two put it in opposite orders, each by more than any stated margin, and it's otherwise too close to tell if one is within that margin. Signs are counted likewise. A percentage is null where the mean size is within the margin. Agreement between methods doesn't show that they're right.", "quantities": [{"quantity": "the level above the valence band, in eV", "methods_and_checks": ["DFT, in supercells of 120 to 224 sites, with the screened hybrid HSE06, r²SCAN with 1/ε∞ of exact exchange (DD-r²SCAN), the middle-range hybrid HISS and plain r²SCAN. Each has its own band edges and its own curves, along the line between the two charges' minima. A small v is a vacancy. HSE06's levels passed their lab check, missing 55 measured ones, mostly in Si, Ge and GaN, by 0.13 eV on average (10% of the gap), while HISS's and r²SCAN's failed it. HSE06's differences within a host missed by 0.14 eV, nearly their own mean size, its only three in oxides were about 0.4 eV too shallow, and no gate oxide or silicon nitride was checked."], "members": [{"member": "C_O–N_O", "note": "It lies on site 3 of O's 4 kinds (2 Hf and 2 Zr at a mean 2.19 Å in the crystal) and site 4 of O's 4 kinds (2 Hf and 2 Zr at a mean 2.19 Å in the crystal). +2 is never the stable charge.", "DD-r²SCAN": 3.17, "HISS": 3.38, "r²SCAN": 2.01}, {"member": "N_O–N_O", "note": "Its own record has further notes. In N_O–N_O(+2), N has left its site.", "DD-r²SCAN": 2.63, "HISS": 2.9, "r²SCAN": 1.55}, {"member": "F_O–N_O", "note": "Its own record has further notes.", "DD-r²SCAN": 1.91, "HISS": 2.24, "r²SCAN": 0.8}, {"member": "Al_Hf–N_O", "note": "Its own record has further notes. In Al_Hf–N_O(+2), N has left its site. In Al_Hf–N_O(+1), N has left its site.", "DD-r²SCAN": 2.28, "HISS": 2.62, "r²SCAN": 1.19}, {"member": "N_O–Si_Hf", "note": "It lies on site 3 of O's 4 kinds (2 Hf and 2 Zr at a mean 2.19 Å in the crystal). +1 is never the stable charge. Its own record has further notes. In N_O–Si_Hf(+2), N has left its site. In N_O–Si_Hf(+1), N has left its site.", "DD-r²SCAN": 2.85, "HISS": 3.06, "r²SCAN": 1.65}, {"member": "N_O–Sr_Hf", "note": "Its own record has further notes. In N_O–Sr_Hf(+2), N has left its site. In N_O–Sr_Hf(+1), N has left its site.", "DD-r²SCAN": 1.96, "HISS": 2.15, "r²SCAN": 0.82}, {"member": "N_O–Y_Hf", "note": "Its own record has further notes. In N_O–Y_Hf(+2), N has left its site.", "DD-r²SCAN": 2.05, "HISS": 2.36}, {"member": "N_O–Y_Zr", "note": "Its own record has further notes. In N_O–Y_Zr(+2), N has left its site.", "HISS": 2.28, "r²SCAN": 0.88}, {"member": "La_Hf–N_O", "note": "It lies on site 4 of O's 4 kinds (2 Hf and 2 Zr at a mean 2.19 Å in the crystal). +1 is never the stable charge. Its own record has further notes. In La_Hf–N_O(+2), N has left its site. In La_Hf–N_O(+1), N has left its site.", "DD-r²SCAN": 2.15, "HISS": 2.46, "r²SCAN": 1.07}, {"member": "La_Zr–N_O", "note": "Its own record has further notes. In La_Zr–N_O(+2), N has left its site.", "DD-r²SCAN": 1.99, "HISS": 2.3}, {"member": "N_O–Ta_Hf", "note": "Its own record has further notes.", "DD-r²SCAN": 1.75, "HISS": 2.08, "r²SCAN": 0.66}, {"member": "N_O–W_Hf", "HISS": 1.52, "r²SCAN": 0.32}]}, {"quantity": "the mean of the two charges' relaxation energies, in eV", "methods_and_checks": ["DFT, in supercells of 120 to 224 sites, with the screened hybrid HSE06, r²SCAN with 1/ε∞ of exact exchange (DD-r²SCAN), the middle-range hybrid HISS and plain r²SCAN. Each has its own band edges and its own curves, along the line between the two charges' minima. A small v is a vacancy. These missed their lab check: 20 in HSE06, mostly in GaN, were too large by 0.17 eV on average (53% of their mean), as an offset and not a factor, though changes within a host were good to 28%."], "members": [{"member": "C_O–N_O", "note": "It lies on site 3 of O's 4 kinds (2 Hf and 2 Zr at a mean 2.19 Å in the crystal) and site 4 of O's 4 kinds (2 Hf and 2 Zr at a mean 2.19 Å in the crystal). +2 is never the stable charge.", "DD-r²SCAN": 1.18, "HISS": 1.25, "r²SCAN": 1.06}, {"member": "N_O–N_O", "note": "Its own record has further notes. In N_O–N_O(+2), N has left its site.", "DD-r²SCAN": 1.44, "HISS": 1.52, "r²SCAN": 1.26}, {"member": "F_O–N_O", "note": "Its own record has further notes. r²SCAN's rests on an extended curve.", "DD-r²SCAN": 3.16, "HISS": 3.38, "r²SCAN": 2.77}, {"member": "Al_Hf–N_O", "note": "Its own record has further notes. In Al_Hf–N_O(+2), N has left its site. In Al_Hf–N_O(+1), N has left its site. HSE06's, DD-r²SCAN's, HISS's and r²SCAN's rest on an extended curve.", "DD-r²SCAN": 3.44, "HISS": 3.8, "r²SCAN": 2.74}, {"member": "N_O–Si_Hf", "note": "It lies on site 3 of O's 4 kinds (2 Hf and 2 Zr at a mean 2.19 Å in the crystal). +1 is never the stable charge. Its own record has further notes. In N_O–Si_Hf(+2), N has left its site. In N_O–Si_Hf(+1), N has left its site.", "DD-r²SCAN": 1.62, "HISS": 1.7, "r²SCAN": 1.42}, {"member": "N_O–Sr_Hf", "note": "Its own record has further notes. In N_O–Sr_Hf(+2), N has left its site. In N_O–Sr_Hf(+1), N has left its site. r²SCAN's rests on an extended curve.", "DD-r²SCAN": 1.45, "HISS": 1.52, "r²SCAN": 1.27}, {"member": "N_O–Y_Hf", "note": "Its own record has further notes. In N_O–Y_Hf(+2), N has left its site. HSE06's, DD-r²SCAN's, HISS's and r²SCAN's rest on an extended curve.", "DD-r²SCAN": 3.38, "HISS": 3.67, "r²SCAN": 2.8}, {"member": "N_O–Y_Zr", "note": "Its own record has further notes. In N_O–Y_Zr(+2), N has left its site. HSE06's and r²SCAN's rest on an extended curve.", "DD-r²SCAN": 3.14, "HISS": 3.37, "r²SCAN": 2.74}, {"member": "La_Hf–N_O", "note": "It lies on site 4 of O's 4 kinds (2 Hf and 2 Zr at a mean 2.19 Å in the crystal). +1 is never the stable charge. Its own record has further notes. In La_Hf–N_O(+2), N has left its site. In La_Hf–N_O(+1), N has left its site. HSE06's, DD-r²SCAN's, HISS's and r²SCAN's rest on an extended curve.", "DD-r²SCAN": 3.32, "HISS": 3.61, "r²SCAN": 2.73}, {"member": "La_Zr–N_O", "note": "Its own record has further notes. In La_Zr–N_O(+2), N has left its site. r²SCAN's rests on an extended curve.", "DD-r²SCAN": 3.08, "HISS": 3.3, "r²SCAN": 2.72}, {"member": "N_O–Ta_Hf", "note": "Its own record has further notes.", "DD-r²SCAN": 2.83, "HISS": 2.98, "r²SCAN": 2.44}, {"member": "N_O–W_Hf", "DD-r²SCAN": 1.37, "HISS": 1.51, "r²SCAN": 1.08}]}, {"quantity": "the classical barrier to capturing an electron, in eV, where the level is in the gap and the curves give one under 2.5", "methods_and_checks": ["DFT, in supercells of 120 to 224 sites, with the screened hybrid HSE06, r²SCAN with 1/ε∞ of exact exchange (DD-r²SCAN), the middle-range hybrid HISS and plain r²SCAN. Each has its own band edges and its own curves, along the line between the two charges' minima. A small v is a vacancy. These missed their lab check: half of 16 in HSE06 were 0.12 to 2.3 eV where the measured activation energy is under 0.09, so a high one doesn't show that the real capture is slow."], "members": [{"member": "C_O–N_O", "note": "It lies on site 3 of O's 4 kinds (2 Hf and 2 Zr at a mean 2.19 Å in the crystal) and site 4 of O's 4 kinds (2 Hf and 2 Zr at a mean 2.19 Å in the crystal). +2 is never the stable charge."}, {"member": "N_O–N_O", "note": "Its own record has further notes. In N_O–N_O(+2), N has left its site."}, {"member": "F_O–N_O", "note": "Its own record has further notes. HSE06's, DD-r²SCAN's, HISS's and r²SCAN's rest on an extended curve.", "DD-r²SCAN": 0.0, "HISS": 0.02, "r²SCAN": 0.01}, {"member": "Al_Hf–N_O", "note": "Its own record has further notes. In Al_Hf–N_O(+2), N has left its site. In Al_Hf–N_O(+1), N has left its site. HSE06's, DD-r²SCAN's, HISS's and r²SCAN's rest on an extended curve.", "DD-r²SCAN": 0.03, "r²SCAN": 0.03}, {"member": "N_O–Si_Hf", "note": "It lies on site 3 of O's 4 kinds (2 Hf and 2 Zr at a mean 2.19 Å in the crystal). +1 is never the stable charge. Its own record has further notes. In N_O–Si_Hf(+2), N has left its site. In N_O–Si_Hf(+1), N has left its site."}, {"member": "N_O–Sr_Hf", "note": "Its own record has further notes. In N_O–Sr_Hf(+2), N has left its site. In N_O–Sr_Hf(+1), N has left its site."}, {"member": "N_O–Y_Hf", "note": "Its own record has further notes. In N_O–Y_Hf(+2), N has left its site. HSE06's, DD-r²SCAN's, HISS's and r²SCAN's rest on an extended curve.", "DD-r²SCAN": 0.0, "HISS": 0.03, "r²SCAN": 0.01}, {"member": "N_O–Y_Zr", "note": "Its own record has further notes. In N_O–Y_Zr(+2), N has left its site. HSE06's, HISS's and r²SCAN's rest on an extended curve.", "HISS": 0.02, "r²SCAN": 0.01}, {"member": "La_Hf–N_O", "note": "It lies on site 4 of O's 4 kinds (2 Hf and 2 Zr at a mean 2.19 Å in the crystal). +1 is never the stable charge. Its own record has further notes. In La_Hf–N_O(+2), N has left its site. In La_Hf–N_O(+1), N has left its site. HSE06's, DD-r²SCAN's, HISS's and r²SCAN's rest on an extended curve.", "DD-r²SCAN": 0.02, "HISS": 0.09, "r²SCAN": 0.04}, {"member": "La_Zr–N_O", "note": "Its own record has further notes. In La_Zr–N_O(+2), N has left its site. HSE06's, DD-r²SCAN's, HISS's and r²SCAN's rest on an extended curve.", "DD-r²SCAN": 0.0, "HISS": 0.02, "r²SCAN": 0.01}, {"member": "N_O–Ta_Hf", "note": "Its own record has further notes. HSE06's is not found, as the level stops moving. HISS's rests on an extended curve. In HSE06 and r²SCAN the carrier moves to other atoms on the way to the conduction band, and the curves follow it.", "HISS": 0.0}, {"member": "N_O–W_Hf"}]}, {"quantity": "the classical barrier to capturing a hole, in eV, where the level is in the gap and the curves give one under 2.5", "methods_and_checks": ["DFT, in supercells of 120 to 224 sites, with the screened hybrid HSE06, r²SCAN with 1/ε∞ of exact exchange (DD-r²SCAN), the middle-range hybrid HISS and plain r²SCAN. Each has its own band edges and its own curves, along the line between the two charges' minima. A small v is a vacancy. These missed their lab check: half of 16 in HSE06 were 0.12 to 2.3 eV where the measured activation energy is under 0.09, so a high one doesn't show that the real capture is slow."], "members": [{"member": "C_O–N_O", "note": "It lies on site 3 of O's 4 kinds (2 Hf and 2 Zr at a mean 2.19 Å in the crystal) and site 4 of O's 4 kinds (2 Hf and 2 Zr at a mean 2.19 Å in the crystal). +2 is never the stable charge."}, {"member": "N_O–N_O", "note": "Its own record has further notes. In N_O–N_O(+2), N has left its site.", "r²SCAN": 0.02}, {"member": "F_O–N_O", "note": "Its own record has further notes.", "DD-r²SCAN": 0.05, "HISS": 0.04}, {"member": "Al_Hf–N_O", "note": "Its own record has further notes. In Al_Hf–N_O(+2), N has left its site. In Al_Hf–N_O(+1), N has left its site.", "DD-r²SCAN": 0.0, "HISS": 0.0}, {"member": "N_O–Si_Hf", "note": "It lies on site 3 of O's 4 kinds (2 Hf and 2 Zr at a mean 2.19 Å in the crystal). +1 is never the stable charge. Its own record has further notes. In N_O–Si_Hf(+2), N has left its site. In N_O–Si_Hf(+1), N has left its site. DD-r²SCAN's, HISS's and r²SCAN's rest on an extended curve.", "r²SCAN": 0.02}, {"member": "N_O–Sr_Hf", "note": "Its own record has further notes. In N_O–Sr_Hf(+2), N has left its site. In N_O–Sr_Hf(+1), N has left its site. HSE06's and r²SCAN's rest on an extended curve.", "DD-r²SCAN": 0.05, "HISS": 0.07, "r²SCAN": 0.04}, {"member": "N_O–Y_Hf", "note": "Its own record has further notes. In N_O–Y_Hf(+2), N has left its site.", "DD-r²SCAN": 0.07, "HISS": 0.07}, {"member": "N_O–Y_Zr", "note": "Its own record has further notes. In N_O–Y_Zr(+2), N has left its site.", "DD-r²SCAN": 0.07, "HISS": 0.07}, {"member": "La_Hf–N_O", "note": "It lies on site 4 of O's 4 kinds (2 Hf and 2 Zr at a mean 2.19 Å in the crystal). +1 is never the stable charge. Its own record has further notes. In La_Hf–N_O(+2), N has left its site. In La_Hf–N_O(+1), N has left its site.", "DD-r²SCAN": 0.0, "HISS": 0.0}, {"member": "La_Zr–N_O", "note": "Its own record has further notes. In La_Zr–N_O(+2), N has left its site.", "DD-r²SCAN": 0.04, "HISS": 0.04}, {"member": "N_O–Ta_Hf", "note": "Its own record has further notes.", "DD-r²SCAN": 0.08, "HISS": 0.08}, {"member": "N_O–W_Hf", "note": "DD-r²SCAN's and HISS's rest on an extended curve.", "DD-r²SCAN": 0.0, "HISS": 0.0}]}]}